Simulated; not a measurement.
{"formula": "MgZrN2", "space_group": "Pnma", "property": "lattice thermal conductivity", "of": {"temperature_K": 300}, "method": {"name": "the phonons' Boltzmann equation with three-phonon, four-phonon and isotope scattering, and wave-like tunnelling between branches, on forces from r²SCAN", "program": "The DFT code, phono3py 4.13 and FourPhonon 1.3, with our own scripts for the force constants", "known_error": "In our test of r²SCAN near 300 K on 44 crystals that are bonded in three dimensions, it lay typically 13% above single crystals' measured values and 50% above polycrystals', and one in ten was off by a factor of 2."}, "notes": ["The crystal is taken as perfectly ordered, and any mixing of its elements on one kind of site, as in a solid solution, would usually lower the conductivity, and greatly if their masses differ widely.", "The conductivity is a mean over directions, for the perfect lattice as it is at 0 K, whether or not that survives to this temperature.", "The force constants were fitted to the forces in 86 randomly displaced supercells, with Born charges found by perturbation theory with r²SCAN.", "The strongest bonds set the cubic forces' share, which says little of a loosely held atom.", "The carriers' medians are weighted by the heat that each mode carries, and that of the free path needn't be the product of the other two. These medians follow whichever modes still carry the heat, so more scattering can raise them.", "The carriers' speed along a direction is only its part that way, and the figures that name no direction are of the mean.", "Branches are counted from the lowest at each wavevector.", "The phonons' mesh has 539 wavevectors, and a listed mode's share of the heat is that of all its equivalent wavevectors together. The modes nearest Γ also stand for the longer waves that the mesh misses, so their shares, and those of the lowest frequencies, depend on the mesh.", "Tunnelling between branches is in the conductivity, and is left out of the shares of the heat and of the medians.", "The grains' walls are taken to scatter every phonon. The values by axis within one grain have the bulk crystal's tunnelling.", "An element's sites are numbered in the order in which the structure lists them.", "Wavevectors q are in the reciprocal axes of the conventional cell.", "The remaining notes are on the crystal's structure and ground state.", "The gap in r²SCAN is typically 20 to 30% too narrow, by our tests."], "caution": "The crystal's structure or ground state is in some doubt; see the notes after the results.", "values": {"conductivity_W_per_m_K": 22, "conductivity_by_axis_W_per_m_K": {"a": 17, "b": 34, "c": 14}, "isotopically_pure_conductivity_W_per_m_K": 23, "conductivity_in_100_nm_grains_W_per_m_K": 10, "conductivity_by_axis_within_one_100_nm_grain_W_per_m_K": {"a": 8.0, "b": 16, "c": 6.1}, "frequency_below_which_heat_is_carried_in_100_nm_grains_cm-1": {"50%": 115, "90%": 280}, "percent_of_heat_by_the_lowest_three_branches_in_100_nm_grains": 57, "lattice_thermal_diffusivity_mm2_per_s": 9.4, "isochoric_heat_capacity_MJ_per_m3_K": 2.32, "heat_carriers": {"median_free_path_nm": 140, "median_speed_km_per_s": 4.1, "median_lifetime_ps": 25, "percent_of_heat_capacity_that_carries_half_the_heat": 0.79}, "heat_carriers_along_the_best_direction": {"median_speed_km_per_s": 3.9, "median_lifetime_ps": 23, "percent_of_heat_capacity_that_carries_half_the_heat": 0.58}, "heat_carriers_along_the_worst_direction": {"median_speed_km_per_s": 3.1, "median_lifetime_ps": 38, "percent_of_heat_capacity_that_carries_half_the_heat": 0.27}, "frequency_below_which_heat_is_carried_cm-1": {"50%": 77, "90%": 170}, "percent_of_heat_by_frequency_cm-1": {"0 to 50": 27, "50 to 100": 38, "100 to 150": 21, "150 to 200": 7, "200 to 250": 2, "250 to 300": 1, "over 300": 4}, "percent_of_heat_by_branch": {"1": 32, "2": 28, "3": 16, "4": 5, "5": 4, "6": 4, "7 to 48": 12}, "modes_that_carry_the_most_heat": [{"branch": 1, "at": "q = (1/7, 1/11, 0)", "equivalent_wavevectors": 4, "frequency_cm-1": 43, "speed_km_per_s": 4.8, "lifetime_ps": 120, "percent_of_heat": 3.2}, {"branch": 2, "at": "q = (0, 1/11, 0)", "equivalent_wavevectors": 2, "frequency_cm-1": 37, "speed_km_per_s": 5.3, "lifetime_ps": 170, "percent_of_heat": 3.0}, {"branch": 2, "at": "q = (0, 0, 1/7)", "equivalent_wavevectors": 2, "frequency_cm-1": 35, "speed_km_per_s": 5.3, "lifetime_ps": 180, "percent_of_heat": 2.9}, {"branch": 1, "at": "q = (1/7, 1/11, 1/7)", "equivalent_wavevectors": 8, "frequency_cm-1": 46, "speed_km_per_s": 4.5, "lifetime_ps": 69, "percent_of_heat": 2.7}, {"branch": 1, "at": "q = (0, 1/11, 0)", "equivalent_wavevectors": 2, "frequency_cm-1": 36, "speed_km_per_s": 5.2, "lifetime_ps": 150, "percent_of_heat": 2.5}, {"branch": 2, "at": "q = (0, 1/11, 1/7)", "equivalent_wavevectors": 4, "frequency_cm-1": 41, "speed_km_per_s": 4.8, "lifetime_ps": 100, "percent_of_heat": 2.5}, {"branch": 3, "at": "q = (1/7, 1/11, 1/7)", "equivalent_wavevectors": 8, "frequency_cm-1": 95, "speed_km_per_s": 7.4, "lifetime_ps": 23, "percent_of_heat": 2.3}, {"branch": 2, "at": "q = (1/7, 0, 1/7)", "equivalent_wavevectors": 4, "frequency_cm-1": 51, "speed_km_per_s": 4.9, "lifetime_ps": 83, "percent_of_heat": 2.1}], "heat_capacity_weighted_anharmonic_linewidth_percent_of_frequency": 1.1, "cubic_forces_at_classical_thermal_displacements_percent_of_harmonic": 13, "four_phonon_percent_of_heat_carrying_phonons_scattering": 3, "tunnelling_percent_of_conductivity": 2}, "structure": {"cell": {"a": 6.426, "b": 4.468, "c": 7.4}, "sites": [["Mg", "4c", 0.0786, 0.25, 0.119], ["Zr", "4c", 0.0893, 0.25, 0.6308], ["N", "4c", 0.4172, 0.25, 0.6302], ["N", "4c", 0.4194, 0.25, 0.1154]], "relaxed_in": "r²SCAN", "starting_structure": "a calculated one from the Materials Project"}, "ground_state": {"method": "r²SCAN", "program": "dft", "energy_above_hull_meV_per_atom": 41, "magnetic_order": "none"}, "notes_on_the_results": {"notes": ["The conductivity would be 3% higher without four-phonon scattering, and 1% lower in the relaxation-time approximation.", "Our own correction for the longest sound waves, which phono3py's mesh samples poorly, gives 14% of the conductivity.", "Tunnelling isn't calculated again for the mean values without four-phonon scattering, with one isotope of each element and in grains, but is held at 0.33 W/(m K).", "By the fitted force constants, the lowest optical mode at Γ is 102 cm⁻¹, moving the atoms mostly along c, with 63% of its kinetic energy on Zr, 21% on N (12% on N2) and 16% on Mg; and the lowest mode of the waves that double the cell, at q = (1/2, 0, 0), is 66 cm⁻¹, moving the atoms mostly along c, with 67% of its kinetic energy on Zr, 20% on N (12% on N2) and 13% on Mg.", "A separate calculation of its harmonic spectrum, by frozen waves, found no imaginary mode at its own wavevectors.", "The remaining notes are on the crystal's structure and ground state.", "The crystal lies 41 meV per atom above another structure of this formula, one from the Materials Project in space group I4_1/amd."]}, "run_times": {"this_property": ["Drawing of randomly displaced supercells: 2 s on 4 vCPUs (Intel Xeon).", "r²SCAN single point, 90 runs: from 9 s (48 atoms, 12 k-points) to 72 s (80 atoms, 3×3×3 k-mesh) on 16 vCPUs (AMD EPYC), summing to 28 min.", "r²SCAN DFPT permittivity and Born charges with their ground state (16 atoms, 72 k-points, further k-points of its own for the field's response): 39 s on 16 vCPUs (AMD EPYC).", "phono3py and FourPhonon, phonon Boltzmann transport with three-phonon scattering and randomly sampled four-phonon processes, after a fit of force constants to given forces (16 atoms, 539 three-phonon q-points): 3.2 min on 16 vCPUs (Intel Xeon).", "Together these used 8.4 vCPU-hours."]}}